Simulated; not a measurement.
{"formula": "MgZnS2", "space_group": "R3m", "property": "effective masses", "method": {"name": "r²SCAN without spin–orbit coupling or phonons, as the bare bands' conductivity masses, averaged over each edge's carriers at 300 K", "program": "The DFT code and BoltzTraP2 26.3.1", "known_error": "In our tests against HSE06 with spin–orbit coupling, r²SCAN's mean masses were 8% off for the electrons of 12 semiconductors and 13% off for the holes of nine, which were mostly too light."}, "notes": ["A carrier's mass is the harmonic mean over directions.", "The distance to the next band is the least at one k-point, among the states within 0.1 eV of the edge.", "Spin–orbit coupling splits a degenerate valence top, and can make the holes' density-of-states mass lighter.", "The remaining notes are on the crystal's structure and ground state.", "The gap in r²SCAN is typically 20 to 30% too narrow, by our tests."], "values": {"electron_mass_mₑ": 0.23, "electron_masses_by_direction_mₑ": {"in the ab plane": 0.21, "along c": 0.29}, "electron_density_of_states_mass_mₑ": 0.23, "effective_density_of_conduction_states_at_300_K_per_cm3": 2.8e+18, "conduction_bottom_at": "Γ", "distance_to_the_next_conduction_band_eV": 1.95, "hole_mass_mₑ": 1.0, "hole_masses_by_direction_mₑ": {"in the ab plane": 0.75, "along c": 3.0}, "hole_density_of_states_mass_mₑ": 2.5, "effective_density_of_valence_states_at_300_K_per_cm3": 9.9e+19, "valence_top_at": "Γ", "distance_to_the_next_valence_band_eV": 0.0}, "structure": {"cell": {"a": 3.904, "c": 19.182}, "sites": [["Mg", "3a", 0, 0, 0], ["Zn", "3a", 0, 0, 0.4997], ["S", "3a", 0, 0, 0.378], ["S", "3a", 0, 0, 0.8721]], "relaxed_in": "r²SCAN", "starting_structure": "a calculated one from the Alexandria database"}, "ground_state": {"method": "r²SCAN", "program": "dft", "energy_above_hull_meV_per_atom": 34, "magnetic_order": "none"}, "notes_on_the_results": {"notes": ["Two bands meet at the valence top, to within 5 meV."]}, "run_times": {"this_property": ["r²SCAN single point with band energies, 6 runs (4 atoms, 108 k-points): from 4 s (bands at 1 k-point) to 10 s (bands at 320 k-points) on 4 vCPUs (AMD EPYC), summing to 49 s.", "BoltzTraP2, band interpolation and Boltzmann transport (4 atoms, 4 bands, 510 irreducible k-points): 7 s on 4 vCPUs (AMD EPYC).", "Together these used 3.7 vCPU-minutes."]}}